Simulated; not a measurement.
{"formula": "TlTmSe2", "space_group": "R-3m", "property": "band gap under pressure", "method": {"name": "r²SCAN+rVV10, from cells of slightly less and more volume with the shape and atoms relaxed, at 0 K", "program": "our DFT code", "known_error": "In our tests of r²SCAN on nine mostly stiff crystals without moments, the gap's dE/d ln V was on average 1.0 eV from the measured one and its dE/dP 7 meV per GPa, though a soft crystal's error per GPa can be many times that; none of those tests used our PAW files with 4f in the core."}, "notes": ["With 4f held in the core, the band edges are those of the other electrons, and the real crystal may have a 4f level between them.", "The slopes leave out spin–orbit coupling, which can change them.", "The remaining notes are on the crystal's structure and ground state.", "Tm is calculated as trivalent, with its 4f electrons held in the core, so their moment and levels are left out. Its PAW file is pslibrary's, regenerated with an added f projector that was set by agreement with VASP.", "Tm's empty 4f level may really lie below the conduction band, and narrow the gap.", "The gap in r²SCAN+rVV10 is typically 20 to 30% too narrow, by our tests.", "With spin–orbit coupling a gap in r²SCAN+rVV10 is usually too narrow, so it needn't be nearer the real one than the gap without.", "The ground state's values with spin–orbit coupling are our DFT code's without it, plus the changes that VASP finds in r²SCAN, since our DFT code can't add it with our PAW files that hold 4f electrons in the core."], "caution": "Some of these results are doubtful; see the notes after them.", "structure": {"cell": {"a": 4.073, "c": 23.109}, "sites": [["Tl", "3a", 0, 0, 0], ["Tm", "3b", 0, 0, 0.5], ["Se", "6c", 0, 0, 0.2342]], "relaxed_in": "r²SCAN+rVV10", "starting_structure": "a calculated one from the Materials Project"}, "values": {"gap_slope_with_pressure_meV_per_GPa": null, "gap_slope_with_log_volume_eV": null, "least_direct_gap_slope_with_log_volume_eV": 0.33, "hydrostatic_bulk_modulus_GPa": 48.1}, "ground_state": {"method": "r²SCAN+rVV10", "program": "our DFT code", "energy_above_hull_meV_per_atom": 0, "band_gap_eV": 1.33, "band_gap_with_spin_orbit_eV": 1.19, "magnetic_order_without_4f_moments": "none"}, "notes_on_the_results": {"notes": ["With 2% less and more volume (steps of 0.02 in ln V), and the shape and atoms relaxed, the pressure changes by +1.00 and −0.92 GPa, which is a bulk modulus of 48.1 GPa. Each 1% of volume changes a by 0.34% and c by 0.31%.", "The r²SCAN+rVV10 gap changes by −38 meV when squeezed and by +30 meV when stretched. Those make no single slope. The squeezed side alone gives a dE/d ln V of 1.92 eV and the stretched side 1.52, and neither counts as a result.", "The least direct gap changes by −10 meV when squeezed and by +3 meV when stretched, so its dE/d ln V is 0.33 eV and its dE/dP is −6.9 meV per GPa. The two sides differ, so that slope is rough.", "A slope of under 1 eV in the volume is within the method's error, so even its sign is unsure.", "The remaining notes are on the crystal's structure and ground state.", "The ground state's band edges weren't searched for again with spin–orbit coupling, so its gap with that may be too wide."]}, "run_times": {"this_property": ["Our DFT code, r²SCAN+rVV10 relaxation in a fixed cell, 5 runs (4 atoms, 392 k-points): from 10 s (2 steps) to 18 s (3 steps) on 4 vCPUs (AMD EPYC), summing to 75 s.", "Our DFT code, r²SCAN+rVV10 single point with band energies, 3 runs (4 atoms, 100 k-points, bands at 40 k-points): 7 to 9 s each on 4 vCPUs (AMD EPYC), summing to 25 s.", "Together these used 6.7 vCPU-minutes."]}}